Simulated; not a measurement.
{"formula": "La5YTe6", "space_group": "C2/m", "property": "plasma frequency and Fermi velocity", "method": {"name": "r²SCAN+rVV10", "program": "The DFT code and BoltzTraP2 26.3.1", "known_error": "In our tests on 28 metals, its plasma frequencies missed the measured ones by 13% in the median and were mostly too high, most of all in the magnets Fe and FeSn, at 1.7 and 2.6 times the measured."}, "notes": ["The sums over the Fermi surface are at 300 K, without spin–orbit coupling. The plasma frequency is Drude's, unscreened. All electrons are taken to have one mean free path λ, which isn't calculated. Correlations that make electrons heavier are left out."], "caution": "Some of these results are doubtful; see the notes after them.", "values": {"plasma_frequency_eV": 4.46, "rms_fermi_velocity_1e5_m_per_s": 6.06, "resistivity_times_mean_free_path_1e-16_ohm_m2": 16.0, "lowest_plasma_frequency_eV": 4.36, "highest_plasma_frequency_eV": 4.58, "resistivity_times_mean_free_path_along_best_axis_1e-16_ohm_m2": 15.3, "resistivity_times_mean_free_path_along_worst_axis_1e-16_ohm_m2": 16.6}, "structure": {"cell": {"a": 7.845, "b": 13.577, "c": 7.859, "beta": 109.4}, "sites": [["La", "2a", 0, 0, 0], ["La", "4g", 0, 0.3272, 0], ["La", "4h", 0, 0.1658, 0.5], ["Y", "2d", 0, 0.5, 0.5], ["Te", "4i", 0.2607, 0, 0.7484], ["Te", "8j", 0.2415, 0.3385, 0.7418]], "relaxed_in": "r²SCAN+rVV10", "starting_structure": "a calculated one from the Alexandria database"}, "ground_state": {"method": "r²SCAN+rVV10", "program": "dft", "energy_above_hull_meV_per_atom": 9, "magnetic_order": "none"}, "notes_on_the_results": {"notes": ["The plasma frequency is 4.58 eV at 9° from [101], 4.45 at 9° from [10−1] and 4.36 along b, with a root mean square of 4.46. On their own k-mesh, these sums have 0.68 states per eV and atom at the Fermi level.", "The resistivity times λ is 15.3 × 10⁻¹⁶ Ω m² at 12° from [101], 16.0 at 12° from [10−1] and 16.6 along b, with a harmonic mean of 16.0.", "A check of the slopes at some points suggests that the interpolation makes the plasma frequency about 3% too low."]}, "run_times": {"this_property": ["r²SCAN+rVV10 single point with band energies, 19 runs (12 atoms, 5×5×5 k-mesh): from 24 s (bands at 64 k-points) to 2.2 min (bands at 1,351 k-points) on 16 vCPUs (AMD EPYC), summing to 24 min.", "BoltzTraP2, band interpolation and Boltzmann transport, 4 runs (12 atoms, 7 bands): from 3 s (64 irreducible k-points) to 6 s (1,106 irreducible k-points) on 4 vCPUs (Intel Xeon), summing to 18 s.", "BoltzTraP2, band interpolation and Boltzmann transport, 2 runs (12 atoms, 7 bands): 53 s (3,312 irreducible k-points) and 7.0 min (9,462 irreducible k-points) on 32 vCPUs (AMD EPYC).", "Together these used 11 vCPU-hours."]}}